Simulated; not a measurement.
{"formula": "ErNiC2", "space_group": "Amm2", "property": "vacancy", "of": {"defect": "Ni vacancy", "charge": 0}, "method": {"name": "r²SCAN supercell, relaxed in a fixed cell", "program": "our DFT code", "known_error": "In 25 pure metals the vacancy's energy was 0.3 eV from the measured one on average and up to 1.1 eV off; no alloy or metallic compound was checked, and of magnetic compounds only two oxides, whose O vacancies were 0.3 and 0.9 eV too high."}, "notes": ["It is in a supercell of 72 atoms that repeats every 9.8 Å.", "The 4f electrons of Er are held in the core, so their moments are left out, and their number can't change beside a vacancy.", "In the compound the chemical potential of Ni is at most its element's, and wherever it is lower, the vacancy costs less by as much.", "The remaining notes are on the crystal's structure and ground state.", "Er is calculated as trivalent, with its 4f electrons held in the core, so their moment and levels are left out. Its PAW file is pslibrary's, regenerated with an added f projector that was set by agreement with VASP."], "structure": {"cell": {"a": 3.528, "b": 4.468, "c": 5.947}, "sites": [["Er", "2a", 0, 0, 0], ["Ni", "2b", 0.5, 0, 0.3907], ["C", "4e", 0.5, 0.1532, 0.7002]], "relaxed_in": "r²SCAN", "starting_structure": "a calculated one from the Materials Project"}, "values": {"formation_energy_with_its_atom_put_in_its_element_eV": 1.91, "the_same_with_no_atom_moved_eV": 2.2, "element_as": "ferromagnetic fcc Ni (space group Fm-3m)", "change_of_net_moment_without_4f_moments_muB": 0.0}, "ground_state": {"method": "r²SCAN", "program": "our DFT code", "energy_above_hull_meV_per_atom": 0, "magnetic_order_without_4f_moments": "none"}, "notes_on_the_results": {"notes": ["Relaxing moves the nearest atoms: 4 C by 0.05 Å outwards.", "A learned potential (PET-OMat) gave DFT its first guess, and found no other low minimum by pushing the atoms around this vacancy."]}, "run_times": {"this_property": ["The learned potential PET-OMat, relaxations of a supercell with a vacancy (71 atoms, 1 defect position): 38 s on 16 vCPUs (Intel Xeon).", "Our DFT code, r²SCAN relaxation in a fixed cell, 2 runs (3×3×3 k-mesh, 5 steps): 79 s (71 atoms) and 82 s (72 atoms) on 16 vCPUs (AMD EPYC).", "Our DFT code, r²SCAN single point, 5 runs: from 29 s (4 atoms, 3,240 k-points) to 4.7 min (71 atoms, 180 k-points) on 16 vCPUs (AMD EPYC), summing to 10 min.", "Our DFT code, r²SCAN single point (4 atoms, 486 k-points): 13 s on 4 vCPUs (AMD EPYC).", "Together these used 3.6 vCPU-hours.", "Its runs, timed or not, include those on the perfect crystal, but not any shared ones behind its element's energy."]}}